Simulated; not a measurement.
{"formula": "Mg3HgS4", "space_group": "P-43m", "property": "dielectric response", "method": {"name": "r²SCAN perturbation theory, at 0 K", "program": "dft", "known_error": "In our tests against measurements, in r²SCAN, electronic permittivities of main-group and closed-shell compounds were typically 4% too high (65 crystals), and static ones under 20 were 4% off (85, mostly measured at room temperature)."}, "notes": ["The indices and the reflectance, at normal incidence, hold well below the gap and above the vibrations, and the polarisability is by Clausius and Mossotti's relation.", "Tensors have x along a and y in the plane of a and b, and a Born tensor is that of the atom at its site's listed position, with a row for each direction of the field.", "The listed frequencies are harmonic, at Γ and transverse, with each degenerate set given once. Stability away from Γ wasn't calculated.", "The static permittivity is for a cell that keeps its shape, so it leaves out any part from a piezoelectric strain.", "The values leave out spin–orbit coupling.", "The remaining notes are on the crystal's structure and ground state.", "The gap in r²SCAN is typically 20 to 30% too narrow, by our tests."], "values": {"static_permittivity": 8.49, "electronic_permittivity": 4.62, "ionic_permittivity": 3.87, "refractive_index": 2.15, "principal_refractive_indices": [2.149, 2.149, 2.149], "birefringence": 0.0, "reflectance_below_the_gap": 0.133, "electronic_polarisability_Å3_per_formula_unit": 24.5, "static_permittivity_tensor": [[8.49, 0, 0], [0, 8.49, 0], [0, 0, 8.49]], "electronic_permittivity_tensor": [[4.62, 0, 0], [0, 4.62, 0], [0, 0, 4.62]], "born_charges_e": [{"site": "Mg", "mean": 1.95, "tensor": [[1.62, 0, 0], [0, 2.11, 0], [0, 0, 2.11]]}, {"site": "Hg", "mean": 2.33}, {"site": "S", "mean": -2.04, "tensor": [[-2.04, -0.14, -0.14], [-0.14, -2.04, -0.14], [-0.14, -0.14, -2.04]]}], "infrared_active_frequencies_cm-1": [56, 225, 325, 345], "permittivity_that_each_adds": [0.97, 0.95, 1.08, 0.88], "other_optical_frequencies_cm-1": [126, 286, 287, 329], "highest_polar_longitudinal_frequency_cm-1": 406}, "structure": {"cell": {"a": 5.724}, "sites": [["Mg", "3c", 0, 0.5, 0.5], ["Hg", "1a", 0, 0, 0], ["S", "4e", 0.2587, 0.2587, 0.2587]], "relaxed_in": "r²SCAN", "starting_structure": "a calculated one, made by putting other elements into a structure from the Materials Project or the Crystallography Open Database and relaxing it with the learned potential PET-OMat"}, "ground_state": {"method": "r²SCAN", "program": "dft", "energy_above_hull_meV_per_atom": 34, "magnetic_order": "none"}, "notes_on_the_results": {"notes": ["Of the 3.87 that the ions add to the mean permittivity, 1.08 comes from the vibration at 325 cm⁻¹ (kinetic energy 87% Mg and 13% S), 0.97 from that at 56 cm⁻¹ (41% Hg, 33% S and 26% Mg) and 0.95 from that at 225 cm⁻¹ (80% S and 12% Mg). The polar vibrations' mean frequency, weighted by what each adds and taken over inverse squares, is 106 cm⁻¹.", "The lowest optical vibration's kinetic energy is 41% Hg, 33% S and 26% Mg, and the highest one's 57% Mg and 43% S."]}, "run_times": {"this_property": ["r²SCAN DFPT Γ-point phonons, permittivity and Born charges with their ground state (8 atoms, 5×5×5 k-mesh, further k-points of its own for the field's response): 23 s on 16 vCPUs (AMD EPYC)."]}}